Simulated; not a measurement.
{"formula": "GaAlSb2", "space_group": "P-4m2", "property": "a dopant's or impurity's charge states, levels and formation energy", "of": {"defect": "Er on Ga's site"}, "series": ["Guests on Ga's site in GaAlSb2 (P-4m2)", "Er on Ga's site in different crystals"], "results": {"r²SCAN+rVV10": {"method": {"name": "r²SCAN+rVV10 supercell at one k-point, searched from several starting structures in PBEsol, corrected for its size, and set against HSE06's band edges, with the energies of the states that are stable or nearly so from a larger supercell of 96 atoms at four k-points, with the 4f electrons of Er held in the core, as many as Er³⁺ has", "program": "VASP 6.6.1 for the supercells and the alignment of the band edges, and our DFT code for the host's permittivities, gap in HSE06 and competing phases, with our own scripts for the search, the relaxations and the size correction", "known_error": "As it's run here, against 16 measured levels of s and p elements on a site (12 in Si or Ge), this method was 0.09 eV off on average, or 7% of the gap (34% at worst), where guessing mid-gap is 31% off. That passed our mark. It gave no value for 2 more. The tests of the method as it's run here weren't blind: the calculation, and our rules for which values count, were refined after results on those cases had been seen, though nothing was fitted to them. Any level at which the 4f shell of Er gains or loses an electron is missing, and so is any charge that needs one. Formation energies were checked only for 8 interstitial 3d metals in Si, and were 0.43 eV (16%) from measured ones on average, and mostly too low.", "formation_energies": "They are VASP's, all lowered by 0.01 eV, which is our DFT code's difference from it on single points at a charge of 0, each with its own elements. That is because VASP's PAW files here are lighter."}, "values": {"host_band_gap_in_HSE06_eV": 1.09, "stable_charges": [0], "transition_levels": [], "formation_energy_with_fermi_level_at_valence_band_top_eV": {"0": 2.04, "-1": 3.77}, "formation_energy_with_fermi_level_in_mid_gap_eV": 2.04, "growth_for_these_energies": {"favours_the_defect": "most", "chemical_potentials_from_elements_at_0_K_eV": {"Er": -2.23, "Ga": 0.0}, "in_equilibrium_with": ["solid GaSb from the Materials Project", "solid ErSb from the Materials Project"]}}, "bader_charges": {"method": "Bader's partition of r²SCAN+rVV10's density in our DFT code, on VASP's structures and spins, in units of e. They are usually much smaller than formal charges.", "by_the_cell's_charge": {"0": {"guest": 1.61, "atom_that_it_replaces": 0.4, "nearest_neighbours": [{"element": "Sb", "count": 4, "mean_charge": -1.46, "in_the_perfect_crystal": -1.12}]}}}, "second_code": {"method": "Our DFT code repeated the stable states in r²SCAN+rVV10 as single points on VASP's structures and spins, with its own PAW files and its own energies of the elements. It then searched each for a lower electronic state, with the spin free and the atoms held. The structures, the band edges, any change in a larger supercell and any hydrogen-like estimate are taken from the first calculation, so those aren't checked.", "formation_energy_from_the_elements_in_mid_gap": {"VASP_eV": -0.19, "dft_eV": -0.19, "difference_as_percent": -3.7}, "search_by_charge": {"0": "It found no state more than 0.05 eV lower."}}}, "HSE06": {"method": {"name": "HSE06 supercell at one k-point, with the atoms relaxed from where r²SCAN+rVV10 left them after a search in PBEsol, and corrected for its size, with r²SCAN+rVV10's changes of energy in a larger supercell of 96 atoms at four k-points, with the 4f electrons of Er held in the core, as many as Er³⁺ has", "program": "Our DFT code, after the semilocal runs in VASP 6.6.1, with our own scripts for the search, the relaxations and the size correction", "known_error": "As it's run here, against 18 measured levels of s and p elements on a site (13 in Si or Ge), this method was 0.08 eV off on average, or 9% of the gap (36% at worst), and mostly too high, where guessing mid-gap is 32% off. That passed our mark. The tests of the method as it's run here weren't blind: the calculation, and our rules for which values count, were refined after results on those cases had been seen, though nothing was fitted to them. Any level at which the 4f shell of Er gains or loses an electron is missing, and so is any charge that needs one."}, "values": {"host_band_gap_eV": 1.09, "stable_charges": [0], "transition_levels": []}}, "DD-RSH-CAM": {"method": {"name": "DD-RSH-CAM supercell at one k-point, with the atoms relaxed from where r²SCAN+rVV10 left them after a search in PBEsol, and corrected for its size, with r²SCAN+rVV10's changes of energy in a larger supercell of 96 atoms at four k-points, with the 4f electrons of Er held in the core, as many as Er³⁺ has", "program": "Our DFT code, after the semilocal runs in VASP 6.6.1, with our own scripts for the search, the relaxations and the size correction", "known_error": "As it's run here, against 16 measured levels of s and p elements on a site (13 in Si or Ge), this method was 0.10 eV off on average, or 10% of the gap (42% at worst), and mostly too high, where guessing mid-gap is 31% off. That passed our mark. It gave no value for 2 more. The tests of the method as it's run here weren't blind: the calculation, and our rules for which values count, were refined after results on those cases had been seen, though nothing was fitted to them. Any level at which the 4f shell of Er gains or loses an electron is missing, and so is any charge that needs one."}, "values": {"host_band_gap_eV": 1.16, "stable_charges": [0], "transition_levels": []}}}, "agreement": "The functionals r²SCAN+rVV10, HSE06 and DD-RSH-CAM agree that this defect stays neutral, with no donor or acceptor level. These results aren't independent: the hybrids start from r²SCAN+rVV10's structures and spins, or from each other's, and try no other charge, and r²SCAN+rVV10 takes HSE06's band edges.", "formation_energy_from_the_elements_in_mid_gap": {"about": "The guest comes from its element at 0 K, and any atom that it replaces returns to its own, so no compound limits their chemical potentials. The Fermi level is in the middle of HSE06's gap, and each method has its own lowest charge there. The elements have r²SCAN's structures and magnetic orders in each method, but for weak moments and moves worth under 0.05 eV, and any change that r²SCAN found in a larger supercell is added in each. Unless it's noted otherwise, the r²SCAN and rev-vdW-DF2 values are VASP's, shifted by our DFT code's difference from it on single points in r²SCAN. The HSE06 value comes from the same code and supercells as its levels, with no dispersion forces. The rev-vdW-DF2 value comes from single points in VASP on r²SCAN's structures and spins, at each charge within 0.5 eV of the lowest in r²SCAN. HSE06's and rev-vdW-DF2's formation energies haven't been checked against measurements. The 4f electrons of Er are held in the core, in the metal too, which may move all these values alike by some tenths of an eV.", "r²SCAN+rVV10": {"program": "VASP, shifted towards our DFT code", "charge": 0, "energy_eV": -0.19}, "HSE06": {"program": "our DFT code", "charge": 0, "energy_eV": -0.09, "by_charge_with_fermi_level_at_valence_band_top_eV": {"0": -0.09}}, "rev-vdW-DF2": {"program": "VASP, shifted towards our DFT code", "charge": 0, "energy_eV": 0.16}, "agreement": {"on_the_sign": "they disagree", "spread_eV": 0.35, "spread_as_percent_of_the_mean_size": 239}}, "explaining_quantities": {"about": "These are for the first supercell, and the charges that came out stable, except those whose energy is only an estimate. Each functional relaxes from the last one's structure, and stops once it's predicted to gain under 8 meV more (16 in r²SCAN, after its first step), so distances may be a few hundredths of an Å off its own minimum, or still the last one's. One k-point can split bonds that should be equal, by as much as 6% for a soft centre in a narrow gap, and so a splitting of that size doesn't show a real distortion. A guest's move off its site may be false too. Orbitals are Kohn–Sham ones at the supercell's one k-point, which misses the band edges, and count from that functional's own valence-band top with no correction for the cell's charge, so they aren't transition levels. The nearest atoms needn't all be bonded.", "host_band_edges_on_r²SCAN+rVV10's_structure_with_the_mean_potentials_aligned": {"r²SCAN+rVV10": {"valence_band_top_eV": 0.0, "conduction_band_bottom_eV": 0.73}, "HSE06": {"valence_band_top_eV": -0.23, "conduction_band_bottom_eV": 0.86}}, "host_static_permittivity_in_r²SCAN_principal_values": [13.6, 13.6, 13.6], "r²SCAN+rVV10": {"moments_and_shares": "within VASP's atomic spheres", "nearest_atoms_of_the_replaced_atom_Å": {"Sb": [2.65, 2.65, 2.65, 2.65]}, "by_charge": {"0": {"no_atom_moved_in_this_functional": true, "nearest_atoms_Å": {"Sb": [2.89, 2.89, 2.9, 2.9]}, "guest_off_its_site_Å": 0.06, "largest_move_of_a_host_atom_Å": 0.29, "the_cell's_moment_μB": 0, "highest_filled_orbital": {"eV": -0.22, "percent_on_the_guest": 8}, "lowest_empty_orbital": {"eV": 1.33, "percent_on_the_guest": 27}}}}, "HSE06": {"moments_and_shares": "Hirshfeld's and Voronoi's, in our DFT code", "nearest_atoms_of_the_replaced_atom_Å": {"Sb": [2.65, 2.65, 2.66, 2.66]}, "by_charge": {"0": {"nearest_atoms_Å": {"Sb": [2.92, 2.92, 2.93, 2.94]}, "guest_off_its_site_Å": 0.05, "largest_move_of_a_host_atom_Å": 0.31, "the_cell's_moment_μB": 0, "highest_filled_orbital": {"eV": -0.24, "percent_on_the_guest": 4}, "lowest_empty_orbital": {"eV": 1.72, "percent_on_the_guest": 12}}}}, "DD-RSH-CAM": {"moments_and_shares": "Hirshfeld's and Voronoi's, in our DFT code", "nearest_atoms_of_the_replaced_atom_Å": {"Sb": [2.66, 2.66, 2.66, 2.66]}, "by_charge": {"0": {"nearest_atoms_Å": {"Sb": [2.92, 2.92, 2.93, 2.94]}, "guest_off_its_site_Å": 0.06, "largest_move_of_a_host_atom_Å": 0.31, "the_cell's_moment_μB": 0, "highest_filled_orbital": {"eV": -0.23, "percent_on_the_guest": 4}, "lowest_empty_orbital": {"eV": 1.71, "percent_on_the_guest": 12}}}}}, "structure": {"host": {"relaxed_in": "r²SCAN+rVV10", "relaxed_by": "our DFT code", "cell": {"a": 4.338, "c": 6.129}, "sites": [["Ga", "1a", 0, 0, 0], ["Al", "1c", 0.5, 0.5, 0.5], ["Sb", "2g", 0, 0.5, 0.2487]], "starting_structure": "an ordered model of a disordered alloy, made by putting other elements into a structure from the Materials Project or the Crystallography Open Database and relaxing it with the learned potential PET-OMat"}, "defect_in_r²SCAN+rVV10": {"supercell_vectors_Å": [[-4.338, -8.677, -6.129], [4.338, -8.677, 6.129], [-8.677, 4.338, 6.129]], "the_16_nearest_atoms_from_the_guest_by_charge_Å": {"0": [["Sb", 0.02, 2.38, 1.64], ["Sb", 0.0, -2.39, 1.63], ["Sb", 2.35, -0.02, -1.7], ["Sb", -2.33, -0.04, -1.72], ["Ga", 0.0, 4.35, -0.08], ["Al", -2.2, 2.19, 3.06], ["Ga", 4.38, -0.01, -0.02], ["Al", 2.21, -2.23, 3.06], ["Ga", -4.38, -0.05, -0.08], ["Al", 2.21, 2.21, 3.07], ["Al", -2.2, -2.23, 3.07], ["Ga", 0.03, -4.39, -0.06], ["Al", -2.2, 2.16, -3.17], ["Al", 2.21, 2.17, -3.17], ["Al", 2.21, -2.22, -3.16], ["Al", -2.21, -2.23, -3.17]]}}}, "notes": {"on all the methods": ["Charges from +2 to −2 were calculated, in a supercell of 48 atoms whose images lie 11.5 Å apart. There, at one mean-value k-point, away from Γ, VASP relaxed 29 defect structures with PBEsol, and then, with r²SCAN+rVV10, the best at each charge that the defect held. A relaxation stops, often at its first step in the second functional, once it is predicted to gain under 4 meV more in the first or 8 meV in the second (16 after its first step), and that gain is counted. One that runs out of steps may have up to 50 meV left. The size correction (after Kumagai and Oba) uses a static permittivity of 13.6. Of the structures in PBEsol, 12 began from random distortions, at a charge of 0. Where PBEsol left other forms near the best there, the lowest few were relaxed in r²SCAN+rVV10 too. That stage found no clearly lower state that is counted. Since the first supercell's size can decide between close structures, one more of them, at a charge of 0, was relaxed in r²SCAN+rVV10 in a larger one too. No clearly lower state came of that.", "The 4f electrons of Er are held in the core, so any band edge, level or trapping that they would bring is left out.", "An electron that might trap itself beside it wasn't sought.", "Only the nearest neighbours are listed, so longer bonds may be left out.", "Every value leaves out spin–orbit coupling, which in r²SCAN+rVV10 narrows the host's gap by 0.21 eV (28%).", "The host was relaxed with its symmetry kept. On a coarser k-mesh that both codes took, VASP's gap with the supercell's PAW files differs from our DFT code's in HSE06 by +0.032 eV (+2.9%), and in DD-RSH-CAM by +0.132 eV (+11.2%). The conduction-band bottom is set by our DFT code's gap, so depths below it from VASP's cells would change by as much against VASP's own.", "DD-RSH-CAM's share of exact exchange comes from the electronic permittivity in r²SCAN, and wasn't made self-consistent. Fitted to the screening in the random-phase approximation on r²SCAN's bands, its inverse range is 1.15 Å⁻¹.", "The search can still miss a lower structure. In 91 settled defects of a random sample, twelve further random starting structures at each charge that they held lowered the least energy at some Fermi level by over 0.1 eV in 11, in r²SCAN's first supercell. The median of those falls was 0.4 eV (17% of the gap), and the largest 1.9 eV. Counting unstable charges too, 27 of 424 states fell by over 0.1 eV. This record's values include no such further random structures.", "To scale any error here, 0.1 eV is 9.1% of this crystal's gap in HSE06. The tests and other runs of ours that the methods' notes cite mostly used earlier builds of the programs."], "on r²SCAN+rVV10": ["Aligned by the mean electrostatic potential, HSE06's valence-band top lies 0.23 eV below r²SCAN+rVV10's, and its conduction-band bottom 0.13 eV above r²SCAN+rVV10's, whose gap is 0.73 eV with the supercell's settings. Unless it is said below, a deep level stays put while those edges move, so its depth changes by that edge's shift.", "With r²SCAN+rVV10, VASP also relaxed the states that are stable or nearly so in a larger supercell, of 96 atoms whose images lie 15.0 Å apart, and corrected them likewise. That changed their energies by +0.06 eV at 0. In that cell they and the perfect crystal were last relaxed with four k-points in place of one, which by itself changed their energies by up to 0.03 eV. The results include those changes, while the structures are the first cell's. Any other charge takes the change of the nearest one that was repeated. Counting from the valence-band top, the first cell alone gave no level in the gap.", "The defect is neutral at every Fermi level, with no level in the gap.", "At a charge of 0, it has 4 Sb at 2.89 Å, where Ga had 4 Sb at 2.65 Å.", "These energies put the crystal 4 meV per atom above its competing phases of other formulas, which is within the functional's error, so it is taken as level with them, which narrows the chemical potentials' range or fixes them.", "With the Fermi level at the valence-band top, the formation energy is 5.71 eV at a charge of −2. By these runs that charge is never stable, and in a larger cell the defect may not keep it.", "At a charge of −1, where it isn't stable, the last carriers may be the band's own, which only so small a cell holds near the defect.", "The chemical potentials rest on energies at 0 K in r²SCAN+rVV10, by our DFT code, of the elements, the host and any competing phases, each relaxed within its symmetry and searched for lower magnetic states in small cells. Those phases were picked from lists of known and predicted crystals by earlier calculations and learned potentials' estimates, so one may have been missed. Unmeasured cells that seem to be only the host with a little of the guest weren't counted.", "The formation energy depends only on the difference between the two chemical potentials, and other pairs may give the same.", "In our DFT code's runs too the 4f electrons of Er were held in the core, which can put a potential that is counted from the metal some tenths of an eV off."], "on HSE06": ["Our DFT code then relaxed the perfect cell and three of the defect's structures in HSE06, on the same lattice but without dispersion forces. The perfect cell's atoms moved by up to 0.01 Å, which gained 0.00 eV, and the defect's structures were given the same moves beforehand. The valence-band top and the gap of 1.09 eV are HSE06's by our DFT code for the crystal's own cell, whose atoms were relaxed likewise, but on a k-mesh and with its symmetry kept. That hardly changed the gap.", "At each structure's end our DFT code searched for a lower electronic state, with the net spin free. The atoms were held in that search, so it can miss a state that is lower only once they have moved. For the states that count it found none more than 0.03 eV lower.", "With r²SCAN+rVV10, VASP also relaxed the states that are stable or nearly so in a larger supercell, of 96 atoms whose images lie 15.0 Å apart, and corrected them likewise. That changed their energies by +0.06 eV at 0. In that cell they and the perfect crystal were last relaxed with four k-points in place of one, which by itself changed their energies by up to 0.03 eV. HSE06 wasn't run in that cell, and its energies at those charges are given the same changes. Any other charge takes the change of the nearest one that was repeated.", "The defect is neutral at every Fermi level, with no level found in the gap. No positive state was found to be stable in the gap. No negative state was found to be stable in the gap.", "Counting from the valence-band top, the study from r²SCAN+rVV10's energies, in the same gap, has no level in the gap.", "At a charge of 0, it has 4 Sb at 2.93 Å, where Ga had 4 Sb at 2.65 Å.", "The defect's own relaxation in HSE06 gained 0.01 eV at 0, 0.01 eV at −1 and 0.01 eV at −2."], "on DD-RSH-CAM": ["Our DFT code then relaxed the perfect cell and three of the defect's structures in DD-RSH-CAM, on the same lattice but without dispersion forces. The perfect cell's atoms moved by up to 0.02 Å, which gained 0.02 eV, and the defect's structures were given the same moves beforehand. The valence-band top and the gap of 1.16 eV are DD-RSH-CAM's by our DFT code for the crystal's own cell, whose atoms were relaxed likewise, but on a k-mesh and with its symmetry kept. That narrowed the gap by 0.01 eV. DD-RSH-CAM's share of exact exchange falls from 100% at short range to 8% at long range, which is the inverse of the crystal's electronic permittivity, and is half way between at 0.4 Å.", "At each structure's end our DFT code searched for a lower electronic state, with the net spin free. The atoms were held in that search, so it can miss a state that is lower only once they have moved. For the states that count it found none more than 0.03 eV lower.", "With r²SCAN+rVV10, VASP also relaxed the states that are stable or nearly so in a larger supercell, of 96 atoms whose images lie 15.0 Å apart, and corrected them likewise. That changed their energies by +0.06 eV at 0. In that cell they and the perfect crystal were last relaxed with four k-points in place of one, which by itself changed their energies by up to 0.03 eV. DD-RSH-CAM wasn't run in that cell, and its energies at those charges are given the same changes. Any other charge takes the change of the nearest one that was repeated.", "The defect is neutral at every Fermi level, with no level found in the gap. No positive state was found to be stable in the gap. No negative state was found to be stable in the gap (though the crossing (0/−1) lies only 0.46 eV inside the conduction band).", "Counting from the valence-band top, the study from r²SCAN+rVV10's energies, in HSE06's gap of 1.1 eV, has no level in the gap.", "At a charge of 0, it has 4 Sb at 2.93 Å, where Ga had 4 Sb at 2.66 Å.", "The defect's own relaxation in DD-RSH-CAM gained 0.01 eV at 0, 0.01 eV at −1 and 0.01 eV at −2."]}, "run_times": ["HSE06 single point, with a search for lower states, in our DFT code (48 atoms): 212 s on 8 vCPUs (AMD EPYC).", "HSE06 relaxation, with a search for lower states, in our DFT code, 4 runs (48 atoms): 176 to 613 s each on 8 vCPUs (AMD EPYC, Intel Xeon).", "HSE06 band edges of the host in our DFT code, 2 runs (4 atoms): 11 to 14 s each on 16 vCPUs (Intel Xeon).", "HSE06 relaxation of the host's own cell in our DFT code (4 atoms): 20 s on 8 vCPUs (Intel Xeon).", "DD-RSH-CAM single point, with a search for lower states, in our DFT code (48 atoms): 269 s on 8 vCPUs (AMD EPYC).", "DD-RSH-CAM relaxation, with a search for lower states, in our DFT code, 4 runs (48 atoms): 201 to 1,416 s each on 8 vCPUs (AMD EPYC, Intel Xeon).", "DD-RSH-CAM band edges of the host in our DFT code, 2 runs (4 atoms): 16 s each on 16 vCPUs (Intel Xeon).", "DD-RSH-CAM relaxation of the host's own cell in our DFT code (4 atoms): 11 s on 8 vCPUs (AMD EPYC).", "HSE06 single point of a reference in our DFT code, 2 runs (2 to 4 atoms): 21 to 39 s each on 8 vCPUs (AMD EPYC).", "r²SCAN+rVV10 single point, with a search for lower states, in our DFT code, 2 runs (48 atoms): 48 to 166 s each on 8 vCPUs (AMD EPYC, Intel Xeon).", "r²SCAN+rVV10 single point of a reference in our DFT code, 2 runs (2 to 4 atoms): 5 s each on 8 vCPUs (AMD EPYC)."]}